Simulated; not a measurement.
{"formula": "Mg2ZrPd8", "space_group": "C2/m", "property": "optical response and colour of a metal", "method": {"name": "r²SCAN", "program": "dft", "known_error": "In our tests on 21 metals, its reflectance near 633 nm missed the measured one by 4 percentage points in the median, but by 19 to 28 in copper, TiN and AuAl₂, and in an earlier test by 38 in VN."}, "notes": ["The spectrum is that of independent particles, without local fields or spin–orbit coupling. The free electrons' damping isn't calculated, but taken as 0.1 eV. The transitions between bands are smeared by 0.1 eV, and their lifetimes, which would smooth peaks and dips, are left out.", "A reflectance is a flat surface's at normal incidence, and the colour is that of its mirror reflection in daylight. They and ε are means over polarisations. The film is free-standing and has that mean ε, and the sunlight is AM1.5G. The sphere is far smaller than the wavelength, and a value for a range is a mean over photon energy.", "The lowest plasmon is taken as the first energy at which ε₁ rises through zero with an ε₂ under 2, or under 5 if that zero is sharp. The strongest peak of energy loss can lie far higher. Over 8 eV ε₁ often grazes zero, so the plasmon can be many eV wide, and another zero could have counted. Its energy hasn't been tested against measurement."], "values": {"unscreened_plasma_energy_of_free_electrons_eV": 3.36, "least_unscreened_plasma_energy_over_polarisations_eV": 2.86, "polarisation_of_plasmon_and_onset": "in the direction in which the crystal conducts best", "lowest_plasmon_eV": 9.11, "interband_onset_eV": null, "reflectance_percent": {"450 nm": 58, "550 nm": 56, "633 nm": 57, "650 nm": 57}, "permittivity_at_633_nm": {"ε1": -0.89, "ε2": 24}, "interband_ε2": {"0.5 eV": 64, "0.75 eV": 44, "1 eV": 40, "1.25 eV": 35, "1.5 eV": 28, "2 eV": 23, "3 eV": 15, "5 eV": 5.7}, "plasmonic_quality_−ε1/ε2_at_633_nm": 0.04, "colour_CIELAB": {"L*": 80, "a*": 1, "b*": -1, "C*": 2}, "sunlight_absorbed_by_an_opaque_piece_percent": 39, "daylight_through_a_10_nm_film_percent": 20, "width_of_hyperbolic_range_eV": 0.0, "absorption_of_a_small_sphere_in_water_um2_per_um3": {"400 to 700 nm": 13, "700 to 1350 nm": 4.6}, "mean_interband_ε2_from_800_to_2500_nm": 40}, "structure": {"cell": {"a": 14.213, "b": 4.033, "c": 6.276, "beta": 106.54}, "sites": [["Mg", "4i", 0.2776, 0, 0.3475], ["Zr", "2a", 0, 0, 0], ["Pd", "4i", 0.0943, 0, 0.4572], ["Pd", "4i", 0.1804, 0, 0.9156], ["Pd", "4i", 0.3606, 0, 0.8148], ["Pd", "4i", 0.458, 0, 0.275]], "relaxed_in": "r²SCAN", "starting_structure": "a calculated one from the Alexandria database"}, "ground_state": {"method": "r²SCAN", "program": "dft", "energy_above_hull_meV_per_atom": 59, "magnetic_order": "none"}, "notes_on_the_results": {"notes": ["The free electrons' plasma energy is 3.36 eV (3.7 perpendicular to the bc plane, 3.4 along c and 2.9 along b). The plasmon is given for light polarised in the direction in which the crystal conducts best. That polarisation's ε₁ first rises through zero at 0.83 eV, but with an ε₂ of 35 that is too damped to count as a plasmon. The lowest zero that is sharp, or has little loss, is the plasmon at 9.11 eV.", "For light polarised in the direction in which the crystal conducts best, the ε₂ of the transitions between bands is already over 1 at 0.3 eV, the lowest energy that is looked at, so no onset is given. A clear window, in which it stays under 1 just above the plasmon, is looked for only where the plasmon lies under 5 eV.", "At 633 nm, by axis, ε is −3.3 + 25i along b, 0.06 + 23i perpendicular to the ab plane and 0.63 + 23i along a. Depending on the polarisation, the reflectance runs from 54 to 60%, a contrast of 5 points by the unrounded values.", "The absorption of a small sphere of it in water has no strong, clear peak between 0.5 and 5 eV, but rises to 93 μm² per μm³ by 5 eV. The sphere's plasmon needs ε₁ near −3.5 and a small ε₂.", "From 1.53 eV to 2.51 eV, ε₁ is negative for one polarisation and positive for another, and that is the widest of several such stretches. But to count as hyperbolic it has to be larger in size than ε₂ in both, and no such range is 0.05 eV wide. Within that stretch it comes nearest at 1.80 eV, where ε is −2.7 + 26i along b and 2.1 + 25i at 29° from a."]}, "run_times": {"this_property": ["r²SCAN single point with independent-particle optics (11 atoms, 392 k-points, 196-point k-mesh for the optics, 187 bands, k·p interpolation between the k-points): 68 s on 16 vCPUs (AMD EPYC)."]}}